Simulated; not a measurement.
{"formula": "MgSiAsP", "space_group": "Cc", "property": "surface energy and band edges", "of": {"face": "(0 0 1)", "terminations": ["half a plane of AsP, with MgSi at 1.30 Å beneath it as cut", "half a plane of AsP, with MgSi at 1.30 Å beneath it as cut"]}, "method": {"name": "r²SCAN on a slab, with HSE06 for the band edges that are marked so", "program": "dft", "known_error": "In our tests on ten faces, ionisation energies were on average 0.4 eV off in HSE06 and 0.8 in r²SCAN, and up to 1.1 and 1.7 too low (MgO), and seven faces' affinities 0.3 and 0.4 eV off on average, and up to 0.9 and 1.2; the surface energy is untested."}, "notes": ["The band edges are the crystal's own, and leave out the face's states in the gap, which either side may hold.", "The cut leaves half of one plane on each side, and a face that ends in a whole plane can have very different values.", "The cut breaks 3.0 Mg–As (2.61 to 2.62 Å), 3.0 Mg–P (2.54 to 2.55 Å), 3.0 Si–As (2.35 to 2.36 Å) and 3.0 Si–P (2.26 Å) bonds per nm², for the two new faces together.", "The slab's two sides end in the same planes, but their atoms may lie differently, so its energy and stress are their means, and any pair of numbers has one for each.", "The slab is bare and stoichiometric. A learned potential (PET-OMat) chose its cut and starting positions, from which r²SCAN relaxed it, with its middle held. A reconstruction may have been missed.", "The remaining notes are on the crystal's structure and ground state.", "The gap in r²SCAN is typically 20 to 30% too narrow, by our tests."], "caution": "Some of these results are doubtful; see the notes after them.", "structure": {"cell": {"a": 8.232, "b": 8.232, "c": 6.594, "beta": 127.78}, "sites": [["Mg", "4a", 0, 0.1317, 0], ["Si", "4a", 0.0118, 0.3802, 0.4996], ["As", "4a", 0.1519, 0.1429, 0.7494], ["P", "4a", 0.1127, 0.3969, 0.2502]], "relaxed_in": "r²SCAN", "starting_structure": "a calculated one from the Open Quantum Materials Database", "slab": {"atoms": 64, "thickness_A": 20.8, "surface_cell": {"a": 5.82, "b": 11.64, "gamma": 90.0}}}, "values": {"mean_surface_energy_J_per_m2": 1.09, "ionisation_energy_eV": [5.73, 5.72], "electron_affinity_eV": [4.19, 4.19], "ionisation_energy_hse06_eV": [5.96, 5.95], "electron_affinity_hse06_eV": [4.1, 4.09], "filled_surface_states_above_valence_top_eV": 0.7, "empty_surface_states_below_conduction_bottom_eV": 0.41, "mean_tensile_surface_stress_averaged_over_directions_N_per_m": 1.2, "outer_atoms_move_out_from_slab_middle_A": [{"P": 0.05, "As": 0.05}, {"P": 0.04, "As": 0.04}]}, "ground_state": {"method": "r²SCAN", "program": "dft", "energy_above_hull_meV_per_atom": 2, "magnetic_order": "none"}, "notes_on_the_results": {"notes": ["Relaxing forms new As–P bonds of 2.43 Å.", "It moves Si atoms by up to 1.2 Å, so the values are of a face that has rearranged, and may no longer end as it was cut.", "The slab has a gap of at most 0.5 eV, because its faces have states of their own or charge passes between them. Moments or a larger reconstruction could widen the gap and lower the energy.", "Another cut of this face gives 1.06 J/m², as the mean of its two sides."]}, "run_times": {"this_property": ["The learned potential PET-OMat, first guess at the structure, which DFT may not use (8 atoms): 14 s on 4 vCPUs (Intel Xeon).", "The learned potential PET-OMat, screening and relaxations of candidate slabs, 3 runs (at most 128 atoms): from 68 s (1 face) to 4.4 min (13 faces) on 16 vCPUs, summing to 6.8 min.", "r²SCAN relaxation in a fixed cell, 10 runs (cell with vacuum): from 18 s (24 atoms, 9 k-points, 5 steps) to 1.9 min (64 atoms, 12 k-points, 8 steps) on 16 vCPUs (AMD EPYC), summing to 8.3 min.", "r²SCAN single point, 9 runs: from 9 s (8 atoms, 80 k-points) to 35 s (24 atoms, 12 k-points, cell with vacuum) on 4 vCPUs (AMD EPYC), summing to 2.8 min.", "r²SCAN single point, 24 runs: from 19 s (48 atoms, 6 k-points, cell with vacuum) to 3.1 min (32 atoms, 100 k-points, cell with vacuum) on 16 vCPUs (AMD EPYC), summing to 20 min.", "r²SCAN single point with band energies, 5 runs (cell with vacuum): from 59 s (40 atoms, 12 k-points, bands at 20 k-points) to 2.2 min (64 atoms, 15 k-points, bands at 22 k-points) on 16 vCPUs (AMD EPYC), summing to 8.0 min.", "r²SCAN single point with band energies, 2 runs (8 atoms, bands at 1 k-point): 7 s (60 k-points) and 8 s (45 k-points) on 4 vCPUs (AMD EPYC).", "HSE06 single point with band energies (8 atoms, 60 k-points, bands at 4 k-points): 22 s on 16 vCPUs (AMD EPYC).", "HSE06 single point, 5 runs (cell with vacuum): from 83 s (24 atoms, 4 k-points) to 18 min (48 atoms, 6 k-points) on 16 vCPUs (AMD EPYC), summing to 56 min.", "Together these used 27 vCPU-hours.", "These runs were for 7 cuts of its faces together."]}}